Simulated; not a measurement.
{"formula": "Ba2YV3O8", "space_group": "Pmmm", "property": "phonon spectrum", "method": {"name": "harmonic phonons by finite displacements in r²SCAN+U", "program": "Our DFT code for the forces and phonopy 4.13 for the interpolation, with our own scripts for the force constants and sums", "known_error": "In our tests of r²SCAN, 11 of 136 crystals with a measured structure had an imaginary mode, and in 7 crystals whose lowest mode was at 20i to 73i cm⁻¹, VASP's lay within 9 cm⁻¹ of it."}, "notes": ["The force constants are from frozen waves at 6 distinct wavevectors, on a superlattice that is at least 8 Å across.", "In its magnetic state the force constants repeat in a cell 2 times the primitive one, in which modes are counted.", "The electrons are smeared by 0.15 eV, which weakens any anomaly that comes from the Fermi surface.", "The modes are counted in a larger cell than the crystal's primitive one, and each wave holds several of the crystal's own. So Γ, the zone's boundary and a wave that doubles the cell are here the larger cell's, and no frequency counts as the crystal's value at one of those.", "r²SCAN can invent an imaginary mode in a magnetic metal: in our test it gave a stable ferromagnet (hcp Co) a large one, in two programs.", "The k-points can move a metal's low modes far: in our tests a denser mesh raised one by half in one metal, and made a large imaginary one real in another.", "The spectrum is that of this magnetic state, and weak moments that the real metal lacks could hide an instability.", "A negative frequency is an imaginary one.", "Wavevectors q are in the reciprocal axes of the conventional cell.", "The remaining notes are on the crystal's structure and ground state.", "r²SCAN+U can choose the wrong magnetic order, or give one to a crystal that really has none."], "caution": "Some of these results are doubtful; see the notes after them.", "values": {"has_imaginary_modes": null, "most_imaginary_frequency_cm-1": null, "most_imaginary_at": null, "highest_frequency_cm-1": null, "dispersion_in_the_larger_cell_cm-1": null, "density_of_states": null, "mean_frequency_cm-1": null, "zero_point_energy_meV_per_atom": null, "vibrational_entropy_J_per_K_mol_atoms": null, "isochoric_heat_capacity_J_per_K_mol_atoms": null}, "structure": {"cell": {"a": 3.843, "b": 4.055, "c": 11.725}, "sites": [["Ba", "2q", 0, 0, 0.3347], ["Y", "1a", 0, 0, 0], ["V", "1h", 0.5, 0.5, 0.5], ["V", "2t", 0.5, 0.5, 0.1599], ["O", "1d", 0.5, 0, 0.5], ["O", "1g", 0, 0.5, 0.5], ["O", "2r", 0, 0.5, 0.1144], ["O", "2s", 0.5, 0, 0.1227], ["O", "2t", 0.5, 0.5, 0.3157]], "relaxed_in": "r²SCAN+U (U = 1 eV on V)", "starting_structure": "a calculated one from the Materials Project"}, "ground_state": {"method": "r²SCAN+U", "program": "our DFT code", "energy_above_hull_meV_per_atom": 38, "magnetic_order": "antiferromagnetic"}, "notes_on_the_results": {"notes": ["The imaginary modes weren't calculated again with more k-points, although too few can make one where the bands are steep.", "There are imaginary modes at 6 of the 6 wavevectors that were calculated. The lowest calculated mode is 589i cm⁻¹ at q = (0, 0, 1/2). It has 66% of its kinetic energy on O and 34% on V, and moves the atoms mostly along b. O moves furthest. So the crystal, as calculated, would distort at 0 K. But the noise in the force constants is put at 1.07 eV/Å², far above the usual. With a Hubbard U that can mean that the slightest shifts rearrange the electrons, so that the forces aren't proportional to them. The size of that frequency then means little.", "At Γ the optical modes are at 576i, 549i, 483i, 376i, 83, 84, 86, 89, 91, 93, 95, 107, 111, 119, 124, 124, 138, 142, 144, 151, 170, 177, 180, 184, 184, 190, 190, 200, 202, 203, 205, 213, 223, 231, 231, 232, 243, 253, 281, 289, 295, 296, 297, 300, 302, 311, 317, 322, 333, 335, 335, 340, 344, 345, 346, 355, 359, 359, 360, 361, 370, 399, 409, 409, 413, 414, 431, 451, 475, 487, 487, 503, 510, 560, 584, 590, 628, 644, 654, 715 and 739 cm⁻¹.", "On the zone's boundary, where a wave doubles the cell, the lowest mode at each point is 589i cm⁻¹ at q = (0, 0, 1/2), 570i cm⁻¹ at q = (1/4, 0, 1/4), 159i cm⁻¹ at q = (0, 1/2, 0), 153i cm⁻¹ at q = (0, 1/2, 1/2) and 126i cm⁻¹ at q = (1/4, 1/2, 1/4).", "The sums over the modes don't count as values, since they need every mode to be real. With every imaginary mode, which is 4.8% of all, taken as a real one of the same size, the sums over the zone give a mean frequency of 307 cm⁻¹, a zero-point energy of 57.1 meV per atom, and at 298 K an entropy of 21.7 and a heat capacity of 20.4 J/(K·mol of atoms). The lowest gap in the spectrum runs from 654 to 662 cm⁻¹.", "With a Hubbard U, so large an imaginary mode, beside unusually noisy force constants, may mean that the electrons' calculated state is itself unstable, or nearly so, to an order of charges or orbitals that its cell or symmetry leaves out. It then doesn't show that the real crystal distorts. So none of its frequencies counts as a value.", "It's calculated as a metal, without LO–TO splitting, so if the real crystal has a gap, the top of each band of modes may be too low.", "The forces are those of its calculated antiferromagnetic order at 0 K.", "The dispersion's lines are in the reciprocal axes of the conventional cell, and run from Γ up to the wave that doubles the cell in which modes are counted, so each point also has the modes that are folded onto it. A point with * is interpolated, which is least sure for the lowest branches, and can make a real mode imaginary. On a superlattice under 10 Å across, a low mode with * can be off by half or more, as one was in our test of HfVGe.", "The remaining notes are on the crystal's structure and ground state.", "The crystal's relaxation began in space group Cmmm with 28 atoms in the primitive cell, and ended within 0.03 Å of the higher symmetry of space group Pmmm.", "The lowest calculated mixture of competing phases rests on the fitted energy of V, with which that metal's compounds are usually off by 0.1 eV for each of its atoms, and seldom by over 0.3. Alloys and other metal-rich compounds of V are left out in r²SCAN+U, and one of them might lower the mixture.", "The crystal comes out as a metal with its U, which suits insulators: a U favours moments, and an order of charges or orbitals that would open a gap can be missed."]}, "run_times": {"this_property": ["Our DFT code, r²SCAN+U single point, 44 runs (56 atoms, 72 k-points, spin-polarised): 75 s to 25 min each on 16 vCPUs, summing to 6.8 h.", "Our DFT code, r²SCAN+U single point, 80 runs (112 atoms, 36 k-points, spin-polarised): 6.7 to 33 min each on 32 vCPUs, summing to 24 h.", "phonopy, phonon spectrum and thermal properties from given force constants (28 atoms): 3 s on 4 vCPUs (AMD EPYC).", "phonopy, phonon density of states from given force constants (28 atoms): 2 s on 4 vCPUs (AMD EPYC).", "phonopy, phonon dispersion from given force constants (28 atoms): 2 s on 4 vCPUs (AMD EPYC).", "Together these used 892 vCPU-hours."]}}